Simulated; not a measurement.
{"formula": "LuC2", "space_group": "I4/mmm", "property": "phonon-limited electrical resistivity", "method": {"name": "Harmonic phonons and their coupling to the electrons by linear response in r²SCAN, without spin–orbit coupling, and then the Boltzmann equation, whose result our own script scales to the converged plasma energy", "program": "dft", "known_error": "In our tests it gave 0.35 to 1.6 times the measured resistivities of 37 compounds, and typically 0.85 times."}, "notes": ["The mesh of phonons stands for a supercell 12 Å wide. The electrons' smearing of 0.4 eV, with which the phonons were calculated, can hide a weak charge-density wave. For the sums over the Fermi surface, the phonons and their coupling were interpolated onto a much denser mesh.", "The resistivity that is given without an axis is the inverse of the conductivity's mean over directions, the mean free path is a mean too, and the plasma energy a root mean square.", "In our tests on 20 superconductors, λ in r²SCAN was typically 1.5 times the value inferred from experiment."], "caution": "The crystal's structure or ground state is in some doubt; see the notes after the results.", "values": {"resistivity_300K_microohm_cm": 14, "resistivity_by_axis_300K_microohm_cm": {"a": 18, "c": 9.4}, "resistivity_rise_300K_percent_per_K": 0.39, "resistivity_77K_microohm_cm": 2.2, "resistivity_of_8nm_wire_along_best_of_three_axes_300K_microohm_cm": 17, "current_weighted_mean_free_path_300K_nm": 7.4, "drude_lifetime_300K_fs": 6.4, "electronic_thermal_conductivity_by_wiedemann_franz_300K_W_per_m_K": 53, "plasma_energy_eV": 7.4, "plasma_energy_by_axis_eV": {"a": 6.9, "c": 8.5}, "root_mean_square_fermi_speed_1e6_m_per_s": 1.1, "states_of_both_spins_at_fermi_level_per_eV_per_atom": 0.22, "electron_phonon_coupling_lambda": 0.61, "transport_electron_phonon_coupling": 0.74, "phonon_energy_below_which_half_of_the_transport_coupling_lies_meV": 11, "phonon_energy_below_which_half_of_the_resistivity_at_77K_lies_meV": 10}, "structure": {"cell": {"a": 3.557, "c": 6.021}, "sites": [["Lu", "2a", 0, 0, 0], ["C", "4e", 0, 0, 0.3922]], "relaxed_in": "r²SCAN", "starting_structure": "a calculated one from the Materials Project"}, "ground_state": {"method": "r²SCAN", "program": "dft", "energy_above_hull_meV_per_atom": 102, "magnetic_order": "none"}, "notes_on_the_results": {"notes": ["In μΩ cm, the resistivity is 1207 times the transport coupling, λ_tr, over the square of the plasma energy in eV, times 0.88 for how fully 300 K excites the phonons, and times 0.97 for the rest: the current favours the states that scatter least, and the bands change within kT of the Fermi level. The rise with temperature and the value at 77 K are by Ziman's formula, which at 77 K lay 10 to 80% above the full Boltzmann equation in our tests.", "The wire is a square one along c, the best of three directions at right angles, whose walls scatter every electron diffusely. Wires in other directions may differ: in our two tests on cubic metals, they gave up to 7% more in NiAl, and about twice as much in ReO₃.", "The mean free path isn't scaled to the converged plasma energy, and its convergence with the mesh for the Fermi surface wasn't checked. With an eighth of the points on the mesh for the Fermi surface, the resistivity comes out 1% lower, and the wire's differs by under 1%. The full mesh's density of states is within 3% of the converged one. The phonons' own mesh wasn't refined. At q = (0.5, 0, 0.5) in the reciprocal axes of the cell that is given, where a distortion would double the primitive cell, the phonons are merely interpolated, so an instability there could be missed.", "The remaining notes are on the crystal's structure and ground state.", "Learned potentials relaxed some other structures of this formula and put them higher, and DFT didn't calculate them, so one may still be lower."]}, "run_times": {"this_property": ["r²SCAN single point (3 atoms, 245 k-points): 7 s on 4 vCPUs (Intel Xeon).", "r²SCAN relaxation (3 atoms, 972 k-points, 4 steps): 14 s on 4 vCPUs (Intel Xeon).", "r²SCAN relaxation (3 atoms, 5,488 k-points, 4 steps): 10 s on 16 vCPUs (Intel Xeon).", "r²SCAN DFPT electron–phonon coupling with its ground state, Boltzmann resistivity and Eliashberg equations (3 atoms, 864 k-points, 32-point q-mesh, 32,000-point fine k- and q-mesh): 40 min on 16 vCPUs (Intel Xeon).", "Together these used 11 vCPU-hours."]}}